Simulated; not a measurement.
{"formula": "WNiPt3", "space_group": "C2/c", "property": "optical response and colour of a metal", "method": {"name": "r²SCAN", "program": "dft", "known_error": "In our tests on 21 metals, its reflectance near 633 nm missed the measured one by 4 percentage points in the median, but by 19 to 28 in copper, TiN and AuAl₂, and in an earlier test by 38 in VN."}, "notes": ["The spectrum is that of independent particles, without local fields or spin–orbit coupling. The free electrons' damping isn't calculated, but taken as 0.1 eV. The transitions between bands are smeared by 0.1 eV, and their lifetimes, which would smooth peaks and dips, are left out.", "A reflectance is a flat surface's at normal incidence, and the colour is that of its mirror reflection in daylight. They and ε are means over polarisations. The film is free-standing and has that mean ε, and the sunlight is AM1.5G. The sphere is far smaller than the wavelength, and a value for a range is a mean over photon energy.", "The lowest plasmon is taken as the first energy at which ε₁ rises through zero with an ε₂ under 2, or under 5 if that zero is sharp."], "values": {"unscreened_plasma_energy_of_free_electrons_eV": 3.37, "least_unscreened_plasma_energy_over_polarisations_eV": 2.71, "polarisation_of_plasmon_and_onset": "in the direction in which the crystal conducts best", "lowest_plasmon_eV": null, "interband_onset_eV": null, "reflectance_percent": {"450 nm": 65, "550 nm": 63, "633 nm": 62, "650 nm": 62}, "permittivity_at_633_nm": {"ε1": 6.1, "ε2": 38}, "interband_ε2": {"0.5 eV": 84, "0.75 eV": 57, "1 eV": 43, "1.25 eV": 43, "1.5 eV": 43, "2 eV": 37, "3 eV": 26, "5 eV": 8.5}, "colour_CIELAB": {"L*": 83, "a*": 0, "b*": -1, "C*": 1}, "sunlight_absorbed_by_an_opaque_piece_percent": 36, "daylight_through_a_10_nm_film_percent": 10, "width_of_hyperbolic_range_eV": 0.0, "absorption_of_a_small_sphere_in_water_um2_per_um3": {"400 to 700 nm": 7.7, "700 to 1350 nm": 3.0}, "mean_interband_ε2_from_800_to_2500_nm": 51}, "structure": {"cell": {"a": 4.704, "b": 13.81, "c": 4.689, "beta": 109.26}, "sites": [["W", "4e", 0, 0.1489, 0.25], ["Ni", "4e", 0, 0.3464, 0.25], ["Pt", "4e", 0, 0.5563, 0.25], ["Pt", "4e", 0, 0.7509, 0.25], ["Pt", "4e", 0, 0.9467, 0.25]], "relaxed_in": "r²SCAN", "starting_structure": "a calculated one from the Alexandria database"}, "ground_state": {"method": "r²SCAN", "program": "dft", "energy_above_hull_meV_per_atom": 30, "magnetic_order": "none"}, "notes_on_the_results": {"notes": ["The free electrons' plasma energy is 3.37 eV (4.1 at 45° from c, 3.2 at 26° from a and 2.7 along b). The plasmon is given for light polarised in the direction in which the crystal conducts best. That polarisation's ε₁ first rises through zero at 0.91 eV, but with an ε₂ of 47 that is too damped to count as a plasmon. That polarisation has no plasmon up to 24 eV.", "For light polarised in the direction in which the crystal conducts best, the ε₂ of the transitions between bands is already over 1 at 0.3 eV, the lowest energy that is looked at, so no onset is given.", "At 633 nm, by axis, ε is −3.5 + 39i at 38° from c, 3.8 + 39i along b and 18 + 35i at 19° from a. Depending on the polarisation, the reflectance runs from 58 to 65%, a contrast of 7 points.", "The absorption of a small sphere of it in water has no strong, clear peak between 0.5 and 5 eV, but rises to 62 μm² per μm³ by 5 eV. The sphere's plasmon needs ε₁ near −3.5 and a small ε₂.", "From 1.78 eV to 2.47 eV, ε₁ is negative for one polarisation and positive for another, and that is the widest of several such stretches. But to count as hyperbolic it has to be larger in size than ε₂ in both, and no such range is 0.05 eV wide. Within that stretch it comes nearest at 2.08 eV, where ε is −4.1 + 36i at 38° from c and 18 + 38i at 18° from a."]}, "run_times": {"this_property": ["r²SCAN single point with independent-particle optics (10 atoms, 450 k-points, 183 bands, k·p interpolation between the k-points): 88 s on 16 vCPUs (AMD EPYC)."]}}